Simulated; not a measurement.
{"material": "amorphous Al₀.₆Zr₀.₄O₁.₀₃N₀.₄₄ on GaN", "family": "amorphous insulators on GaN and silicon carbide", "design": {"channel": "GaN", "host": "Al", "guest": "Zr", "share": 0.4, "nitrogen": 0.3}, "what": "one periodic stack of amorphous Al₀.₆Zr₀.₄O₁.₀₃N₀.₄₄ and GaN(0001), with two interfaces", "formula": "Al30Ga120Zr20H18N144O58", "method": "Quenched from the melt with the learned potential PET-MAD, and partly relaxed in r²SCAN with the channel's inner planes held. The barriers use this stack's line-up, HSE06 edges for the channel, and dielectric-dependent PBE0 edges for the vibrating glass. The channel is two mirrored halves, whose backs are capped with hydrogen and face each other across a gap.", "check_against_measurements": {"summary": "Barriers for holes were compared with 18 photoemission values from three groups, mostly of simple oxides on GaN. A change of insulator within one group's values was 0.63 eV off, against 1.03 eV for predicting no change, but among the metal oxides alone it was hardly better than predicting no change. Barriers for electrons failed the same check (1.6 eV off, no better than no change), and oxynitrides, the interface's own dipole and the other properties are unchecked.", "properties": {"barrier for holes": {"bar": "missed, with an error in a change of 0.63 eV, where 0.5 was allowed and predicting no change gives 1.03", "least_change_taken_as_resolved": "0.65 eV"}}, "failed": {"barrier for electrons": "an error in a change of 1.63 eV, against a bar of 0.50 and 1.60 for predicting no change"}}, "known_limit": "Against 12 measured cases on GaN and SiC, ten of this method's conduction edges were within about 0.8 eV, as often high as low. MgO's was about 3 eV too low, and that of an oxide of Al and Ti 1.5 eV too high. So a change in the barrier for electrons between insulators was no better than predicting none.", "caveats": ["By our own rule, a cell is partly crystallised if its cations' strongest Bragg peak is over half a perfect crystal's. Glassy ones have 0.15 to 0.4 of it, and some lie between.", "The hybrid's gaps of these glasses can miss those of real films by about 2 eV either way. Silica's is 9.9 eV against a measured 8.9 (Afanas'ev and Stesmans, 2000), and MgO's barriers on GaN are 2.3 eV for holes and 0.1 for electrons, against a measured 1.2 and 2.8 (Supardan and colleagues, 2019)."], "against_photoemission": "This very pair wasn't compared. In the check's Al₂O₃ on GaN, the insulator's conduction edge over the channel's valence edge is 0.13 eV above the median of 3 series of measurements (whose values span 0.8 eV), and the barrier for holes is within 0.1 eV of the median of 2 series of measurements (whose values span 0.8 eV). In the check's Al₀.₆₄Ti₀.₃₆O₁.₆₈ on GaN, the insulator's conduction edge over the channel's valence edge is 1.55 eV above one group's measured value, and the barrier for holes is 0.66 eV above one group's measured value. Nitrogen moves the valence edge, and this design may miss by another amount.", "quench_ps": 13.8, "partly_crystallised": false, "strongest_bragg_peak_of_the_cations": 0.208, "barriers_ev": {"electrons": 1.05, "holes": 0.672}, "r2scan_gap_at_one_k_point_ev": 2.4, "largest_force_left_ev_angstrom": 0.105, "structure_from_learned_potential": {"lattice_angstrom": [[9.567, 5.524, 0.0], [-9.567, 5.524, 0.0], [0.0, 0.0, 46.096]], "sites_fractional": [["Ga", 0.999, 0.4993, 0.6101], ["Ga", 0.173, 0.837, 0.608], ["Ga", 0.9996, 0.9984, 0.6069], ["Ga", 0.1641, 0.3373, 0.6084], ["Ga", 0.3356, 0.6693, 0.6081], ["Ga", 0.3322, 0.1654, 0.6064], ["Ga", 0.4973, 0.4963, 0.6095], ["Ga", 0.6655, 0.8302, 0.6097], ["Ga", 0.5037, 0.0056, 0.6093], ["Ga", 0.6664, 0.331, 0.6107], ["Ga", 0.8323, 0.6645, 0.6081], ["Ga", 0.8322, 0.163, 0.607], ["N", 0.1667, 0.6667, 0.595], ["N", 0.3377, 0.0031, 0.5932], ["N", 0.164, 0.1678, 0.5943], ["N", 0.3323, 0.5011, 0.5944], ["N", 0.5022, 0.8357, 0.5949], ["N", 0.502, 0.3324, 0.5952], ["N", 0.6652, 0.6635, 0.5951], ["N", 0.832, 0.9951, 0.5938], ["N", 0.6698, 0.1703, 0.5946], ["N", 0.831, 0.4982, 0.5955], ["N", 0.0013, 0.8316, 0.5952], ["N", 0.9972, 0.3332, 0.5944], ["Ga", 0.1666, 0.6663, 0.5526], ["Ga", 0.3344, 0.0004, 0.5517], ["Ga", 0.1662, 0.1672, 0.552], ["Ga", 0.3334, 0.5003, 0.5524], ["Ga", 0.5005, 0.8339, 0.5527], ["Ga", 0.5013, 0.3338, 0.5527], ["Ga", 0.6662, 0.6664, 0.5527], ["Ga", 0.8326, 0.9989, 0.5519], ["Ga", 0.6666, 0.1674, 0.5524], ["Ga", 0.8328, 0.4991, 0.5529], ["Ga", 0.0003, 0.8328, 0.5523], ["Ga", 0.9998, 0.3336, 0.5523], ["N", 0.0, 0.5, 0.5384], ["N", 0.1667, 0.8333, 0.5384], ["N", 0.0, 0.0, 0.5384], ["N", 0.1667, 0.3333, 0.5384], ["N", 0.3333, 0.6667, 0.5384], ["N", 0.3333, 0.1667, 0.5384], ["N", 0.5, 0.5, 0.5384], ["N", 0.6667, 0.8333, 0.5384], ["N", 0.5, 0.0, 0.5384], ["N", 0.6667, 0.3333, 0.5384], ["N", 0.8333, 0.6667, 0.5384], ["N", 0.8333, 0.1667, 0.5384], ["Ga", 0.0, 0.5, 0.496], ["Ga", 0.1667, 0.8333, 0.496], ["Ga", 0.0, 0.0, 0.496], ["Ga", 0.1667, 0.3333, 0.496], ["Ga", 0.3333, 0.6667, 0.496], ["Ga", 0.3333, 0.1667, 0.496], ["Ga", 0.5, 0.5, 0.496], ["Ga", 0.6667, 0.8333, 0.496], ["Ga", 0.5, 0.0, 0.496], ["Ga", 0.6667, 0.3333, 0.496], ["Ga", 0.8333, 0.6667, 0.496], ["Ga", 0.8333, 0.1667, 0.496], ["N", 0.1667, 0.6667, 0.4821], ["N", 0.3333, 1.0, 0.4821], ["N", 0.1667, 0.1667, 0.4821], ["N", 0.3333, 0.5, 0.4821], ["N", 0.5, 0.8333, 0.4821], ["N", 0.5, 0.3333, 0.4821], ["N", 0.6667, 0.6667, 0.4821], ["N", 0.8333, 1.0, 0.4821], ["N", 0.6667, 0.1667, 0.4821], ["N", 0.8333, 0.5, 0.4821], ["N", 0.0, 0.8333, 0.4821], ["N", 1.0, 0.3333, 0.4821], ["Ga", 0.1667, 0.6667, 0.4396], ["Ga", 0.3333, 1.0, 0.4396], ["Ga", 0.1667, 0.1667, 0.4396], ["Ga", 0.3333, 0.5, 0.4396], ["Ga", 0.5, 0.8333, 0.4396], ["Ga", 0.5, 0.3333, 0.4396], ["Ga", 0.6667, 0.6667, 0.4396], ["Ga", 0.8333, 1.0, 0.4396], ["Ga", 0.6667, 0.1667, 0.4396], ["Ga", 0.8333, 0.5, 0.4396], ["Ga", 0.0, 0.8333, 0.4396], ["Ga", 1.0, 0.3333, 0.4396], ["N", 0.0, 0.5, 0.4258], ["N", 0.1667, 0.8333, 0.4258], ["N", 0.0, 0.0, 0.4258], ["N", 0.1667, 0.3333, 0.4258], ["N", 0.3333, 0.6667, 0.4258], ["N", 0.3333, 0.1667, 0.4258], ["N", 0.5, 0.5, 0.4258], ["N", 0.6667, 0.8333, 0.4258], ["N", 0.5, 0.0, 0.4258], ["N", 0.6667, 0.3333, 0.4258], ["N", 0.8333, 0.6667, 0.4258], ["N", 0.8333, 0.1667, 0.4258], ["Ga", 0.0, 0.5, 0.3833], ["Ga", 0.1667, 0.8333, 0.3833], ["Ga", 0.0, 0.0, 0.3833], ["Ga", 0.1667, 0.3333, 0.3833], ["Ga", 0.3333, 0.6667, 0.3833], ["Ga", 0.3333, 0.1667, 0.3833], ["Ga", 0.5, 0.5, 0.3833], ["Ga", 0.6667, 0.8333, 0.3833], ["Ga", 0.5, 0.0, 0.3833], ["Ga", 0.6667, 0.3333, 0.3833], ["Ga", 0.8333, 0.6667, 0.3833], ["Ga", 0.8333, 0.1667, 0.3833], ["N", 0.1667, 0.6667, 0.3694], ["N", 0.3333, 1.0, 0.3694], ["N", 0.1667, 0.1667, 0.3694], ["N", 0.3333, 0.5, 0.3694], ["N", 0.5, 0.8333, 0.3694], ["N", 0.5, 0.3333, 0.3694], ["N", 0.6667, 0.6667, 0.3694], ["N", 0.8333, 1.0, 0.3694], ["N", 0.6667, 0.1667, 0.3694], ["N", 0.8333, 0.5, 0.3694], ["N", 0.0, 0.8333, 0.3694], ["N", 1.0, 0.3333, 0.3694], ["H", 0.3333, 1.0, 0.3473], ["H", 0.1667, 0.1667, 0.3473], ["H", 0.3333, 0.5, 0.3473], ["H", 0.5, 0.8333, 0.3473], ["H", 0.6667, 0.6667, 0.3473], ["H", 0.6667, 0.1667, 0.3473], ["H", 0.8333, 0.5, 0.3473], ["H", 0.0, 0.8333, 0.3473], ["H", 1.0, 0.3333, 0.3473], ["Ga", 0.001, 0.5065, 0.9998], ["Ga", 0.1638, 0.8398, 0.9991], ["Ga", 0.999, 0.0103, 0.0011], ["Ga", 0.1681, 0.3409, 0.0013], ["Ga", 0.3381, 0.6719, 0.9994], ["Ga", 0.331, 0.1687, 0.0007], ["Ga", 0.5043, 0.5079, 0.0006], ["Ga", 0.6681, 0.8494, 0.9999], ["Ga", 0.4976, 0.0082, 0.003], ["Ga", 0.6705, 0.34, 0.0003], ["Ga", 0.8332, 0.674, 0.9961], ["Ga", 0.8341, 0.177, 0.998], ["N", 0.1701, 0.6737, 0.0122], ["N", 0.3284, 0.0022, 0.015], ["N", 0.169, 0.1742, 0.0147], ["N", 0.3366, 0.5061, 0.0142], ["N", 0.4985, 0.8395, 0.0142], ["N", 0.5003, 0.3375, 0.0131], ["N", 0.6712, 0.6803, 0.0129], ["N", 0.8332, 0.0104, 0.0137], ["N", 0.6692, 0.1741, 0.0149], ["N", 0.835, 0.5092, 0.0131], ["N", 0.996, 0.839, 0.0131], ["N", 0.9993, 0.3399, 0.0142], ["Ga", 0.1674, 0.6677, 0.0556], ["Ga", 0.332, 0.9998, 0.0568], ["Ga", 0.1673, 0.1676, 0.0567], ["Ga", 0.3339, 0.5007, 0.0564], ["Ga", 0.4998, 0.8334, 0.0566], ["Ga", 0.5002, 0.3337, 0.0561], ["Ga", 0.6687, 0.6692, 0.0556], ["Ga", 0.8332, 0.0015, 0.0562], ["Ga", 0.6683, 0.1682, 0.0566], ["Ga", 0.8337, 0.5018, 0.0557], ["Ga", 0.9987, 0.8333, 0.0556], ["Ga", 0.9992, 0.3337, 0.0562], ["N", 0.0, 0.5, 0.0702], ["N", 0.1667, 0.8333, 0.0702], ["N", 0.0, 0.0, 0.0702], ["N", 0.1667, 0.3333, 0.0702], ["N", 0.3333, 0.6667, 0.0702], ["N", 0.3333, 0.1667, 0.0702], ["N", 0.5, 0.5, 0.0702], ["N", 0.6667, 0.8333, 0.0702], ["N", 0.5, 0.0, 0.0702], ["N", 0.6667, 0.3333, 0.0702], ["N", 0.8333, 0.6667, 0.0702], ["N", 0.8333, 0.1667, 0.0702], ["Ga", 0.0, 0.5, 0.1127], ["Ga", 0.1667, 0.8333, 0.1127], ["Ga", 0.0, 0.0, 0.1127], ["Ga", 0.1667, 0.3333, 0.1127], ["Ga", 0.3333, 0.6667, 0.1127], ["Ga", 0.3333, 0.1667, 0.1127], ["Ga", 0.5, 0.5, 0.1127], ["Ga", 0.6667, 0.8333, 0.1127], ["Ga", 0.5, 0.0, 0.1127], ["Ga", 0.6667, 0.3333, 0.1127], ["Ga", 0.8333, 0.6667, 0.1127], ["Ga", 0.8333, 0.1667, 0.1127], ["N", 0.1667, 0.6667, 0.1266], ["N", 0.3333, 1.0, 0.1266], ["N", 0.1667, 0.1667, 0.1266], ["N", 0.3333, 0.5, 0.1266], ["N", 0.5, 0.8333, 0.1266], ["N", 0.5, 0.3333, 0.1266], ["N", 0.6667, 0.6667, 0.1266], ["N", 0.8333, 1.0, 0.1266], ["N", 0.6667, 0.1667, 0.1266], ["N", 0.8333, 0.5, 0.1266], ["N", 0.0, 0.8333, 0.1266], ["N", 1.0, 0.3333, 0.1266], ["Ga", 0.1667, 0.6667, 0.169], ["Ga", 0.3333, 1.0, 0.169], ["Ga", 0.1667, 0.1667, 0.169], ["Ga", 0.3333, 0.5, 0.169], ["Ga", 0.5, 0.8333, 0.169], ["Ga", 0.5, 0.3333, 0.169], ["Ga", 0.6667, 0.6667, 0.169], ["Ga", 0.8333, 1.0, 0.169], ["Ga", 0.6667, 0.1667, 0.169], ["Ga", 0.8333, 0.5, 0.169], ["Ga", 0.0, 0.8333, 0.169], ["Ga", 1.0, 0.3333, 0.169], ["N", 0.0, 0.5, 0.1829], ["N", 0.1667, 0.8333, 0.1829], ["N", 0.0, 0.0, 0.1829], ["N", 0.1667, 0.3333, 0.1829], ["N", 0.3333, 0.6667, 0.1829], ["N", 0.3333, 0.1667, 0.1829], ["N", 0.5, 0.5, 0.1829], ["N", 0.6667, 0.8333, 0.1829], ["N", 0.5, 0.0, 0.1829], ["N", 0.6667, 0.3333, 0.1829], ["N", 0.8333, 0.6667, 0.1829], ["N", 0.8333, 0.1667, 0.1829], ["Ga", 0.0, 0.5, 0.2254], ["Ga", 0.1667, 0.8333, 0.2254], ["Ga", 0.0, 0.0, 0.2254], ["Ga", 0.1667, 0.3333, 0.2254], ["Ga", 0.3333, 0.6667, 0.2254], ["Ga", 0.3333, 0.1667, 0.2254], ["Ga", 0.5, 0.5, 0.2254], ["Ga", 0.6667, 0.8333, 0.2254], ["Ga", 0.5, 0.0, 0.2254], ["Ga", 0.6667, 0.3333, 0.2254], ["Ga", 0.8333, 0.6667, 0.2254], ["Ga", 0.8333, 0.1667, 0.2254], ["N", 0.1667, 0.6667, 0.2393], ["N", 0.3333, 1.0, 0.2393], ["N", 0.1667, 0.1667, 0.2393], ["N", 0.3333, 0.5, 0.2393], ["N", 0.5, 0.8333, 0.2393], ["N", 0.5, 0.3333, 0.2393], ["N", 0.6667, 0.6667, 0.2393], ["N", 0.8333, 1.0, 0.2393], ["N", 0.6667, 0.1667, 0.2393], ["N", 0.8333, 0.5, 0.2393], ["N", 0.0, 0.8333, 0.2393], ["N", 1.0, 0.3333, 0.2393], ["H", 0.3333, 1.0, 0.2614], ["H", 0.1667, 0.1667, 0.2614], ["H", 0.3333, 0.5, 0.2614], ["H", 0.5, 0.8333, 0.2614], ["H", 0.6667, 0.6667, 0.2614], ["H", 0.6667, 0.1667, 0.2614], ["H", 0.8333, 0.5, 0.2614], ["H", 0.0, 0.8333, 0.2614], ["H", 1.0, 0.3333, 0.2614], ["Al", 0.2154, 0.8663, 0.7148], ["Zr", 0.0009, 0.1637, 0.6683], ["Al", 0.1859, 0.9869, 0.7861], ["N", 0.3844, 0.2923, 0.8632], ["N", 0.3621, 0.0179, 0.6947], ["O", 0.8299, 0.8628, 0.7003], ["O", 0.0764, 0.466, 0.7162], ["O", 0.5524, 0.2426, 0.7722], ["O", 0.0631, 0.4987, 0.856], ["O", 0.5101, 0.0419, 0.9638], ["N", 0.833, 0.1826, 0.956], ["N", 0.4651, 0.4804, 0.6496], ["N", 0.6898, 0.5353, 0.7549], ["Al", 0.0223, 0.2068, 0.9419], ["Al", 0.6352, 0.2162, 0.7425], ["Al", 0.5294, 0.649, 0.8069], ["Zr", 0.8597, 0.5069, 0.8684], ["O", 0.9109, 0.8129, 0.7507], ["O", 0.6044, 0.0404, 0.7451], ["O", 0.1064, 0.2968, 0.8318], ["Zr", 0.5541, 0.2322, 0.8813], ["N", 0.5746, 0.281, 0.7111], ["Zr", 0.001, 0.9843, 0.7256], ["Zr", 0.1827, 0.5241, 0.9331], ["Al", 0.5037, 0.1884, 0.9448], ["O", 0.8314, 0.6581, 0.9556], ["O", 0.8987, 0.6373, 0.8277], ["O", 0.6816, 0.3382, 0.653], ["Al", 0.3001, 0.1301, 0.8419], ["O", 0.5412, 0.7729, 0.7476], ["N", 0.1546, 0.3367, 0.6503], ["O", 0.1542, 0.3523, 0.9619], ["N", 0.5978, 0.6702, 0.9114], ["O", 0.1937, 0.9999, 0.7469], ["Al", 0.8614, 0.3625, 0.9382], ["Al", 0.8354, 0.8191, 0.6636], ["Zr", 0.0814, 0.3108, 0.8798], ["O", 0.9917, 0.9813, 0.6496], ["O", 0.9705, 0.7139, 0.8789], ["O", 0.8415, 0.5177, 0.7034], ["O", 0.0145, 0.6227, 0.7585], ["Al", 0.3613, 0.8686, 0.668], ["N", 0.4871, 0.3109, 0.918], ["O", 0.1361, 0.8549, 0.96], ["N", 0.2303, 0.208, 0.6965], ["O", 0.8268, 0.1205, 0.6468], ["Al", 0.8383, 0.506, 0.6641], ["O", 0.053, 0.9126, 0.9156], ["N", 0.674, 0.8236, 0.6516], ["O", 0.3073, 0.1689, 0.6464], ["O", 0.6185, 0.5962, 0.7035], ["Al", 0.1933, 0.7223, 0.7718], ["Zr", 0.6766, 0.9342, 0.7841], ["O", 0.2692, 0.8869, 0.7925], ["N", 0.1658, 0.6714, 0.9101], ["N", 0.2311, 0.1526, 0.8047], ["N", 0.99, 0.1769, 0.7133], ["O", 0.4267, 0.4695, 0.7975], ["O", 0.1929, 0.7884, 0.8449], ["O", 0.208, 0.7356, 0.6904], ["O", 0.7311, 0.2908, 0.8566], ["N", 0.7002, 0.7424, 0.7887], ["Zr", 0.8493, 0.6792, 0.7872], ["O", 0.8331, 0.6628, 0.6505], ["O", 0.0867, 0.9018, 0.6968], ["N", 0.4491, 0.0918, 0.8449], ["O", 0.1326, 0.346, 0.7731], ["O", 0.8079, 0.9868, 0.7465], ["Zr", 0.7001, 0.7373, 0.7387], ["Zr", 0.6588, 0.517, 0.9268], ["Zr", 0.6523, 0.2382, 0.8146], ["Zr", 0.1917, 0.3532, 0.7269], ["O", 0.5927, 0.1283, 0.9155], ["O", 0.2206, 0.8832, 0.6462], ["Al", 0.5814, 0.1734, 0.6775], ["Zr", 0.3593, 0.1803, 0.7234], ["Zr", 0.0578, 0.4248, 0.809], ["O", 0.6061, 0.4052, 0.8137], ["O", 0.8557, 0.3478, 0.8031], ["N", 0.1481, 0.188, 0.9114], ["N", 0.8327, 0.4856, 0.9128], ["O", 0.4923, 0.7857, 0.808], ["N", 0.9953, 0.3403, 0.9145], ["O", 0.6391, 0.8753, 0.9582], ["O", 0.5416, 0.6049, 0.8437], ["O", 0.3413, 0.6863, 0.6494], ["O", 0.656, 0.4682, 0.8727], ["Al", 0.5358, 0.6948, 0.9465], ["O", 0.3019, 0.8107, 0.7413], ["Al", 0.218, 0.0138, 0.669], ["Zr", 0.0216, 0.0799, 0.8269], ["O", 0.8482, 0.034, 0.8071], ["Al", 0.4789, 0.8717, 0.7296], ["Al", 0.2685, 0.3169, 0.7863], ["O", 0.325, 0.137, 0.9601], ["Al", 0.6693, 0.4738, 0.7168], ["N", 0.5236, 0.0181, 0.6496], ["Al", 0.6529, 0.0454, 0.9453], ["Al", 0.0417, 0.8057, 0.8435], ["Al", 0.333, 0.3143, 0.9015], ["Al", 0.8087, 0.1317, 0.726], ["O", 0.0039, 0.5105, 0.959], ["O", 0.5923, 0.0407, 0.8051], ["N", 0.3528, 0.3271, 0.7506], ["N", 0.9901, 0.5026, 0.6506], ["Al", 0.3105, 0.3215, 0.6627], ["O", 0.3637, 0.6575, 0.9586], ["O", 0.4991, 0.8452, 0.6923], ["Zr", 0.3958, 0.8906, 0.8275], ["N", 0.2859, 0.4673, 0.8969], ["Zr", 0.4607, 0.6362, 0.8803], ["Zr", 0.4991, 0.6405, 0.6742], ["Zr", 0.1574, 0.5462, 0.6753], ["Al", 0.1949, 0.6736, 0.8713], ["Al", 0.5361, 0.4022, 0.7761], ["O", 0.0243, 0.0573, 0.9617], ["O", 0.0214, 0.8775, 0.8042], ["Al", 0.9393, 0.4822, 0.7318], ["O", 0.9587, 0.0934, 0.8693], ["N", 0.1207, 0.9947, 0.8548], ["Al", 0.6551, 0.9792, 0.6657], ["O", 0.3844, 0.757, 0.8643], ["O", 0.5406, 0.5473, 0.9617], ["O", 0.2019, 0.6111, 0.7969], ["O", 0.6705, 0.3341, 0.9596], ["O", 0.8207, 0.2965, 0.7407], ["Al", 0.1492, 0.0177, 0.9459], ["Zr", 0.0088, 0.7058, 0.9253], ["Al", 0.5323, 0.4399, 0.8446], ["O", 0.7072, 0.1172, 0.6937], ["O", 0.3159, 0.5069, 0.698], ["Al", 0.0613, 0.0294, 0.8888]]}, "structure_after_r2scan": {"lattice_angstrom": [[9.567, 5.524, 0.0], [-9.567, 5.524, 0.0], [0.0, 0.0, 46.096]], "sites_fractional": [["Ga", 0.9985, 0.4964, 0.6101], ["Ga", 0.1725, 0.834, 0.6081], ["Ga", 0.9985, 0.9952, 0.6071], ["Ga", 0.1625, 0.3339, 0.6088], ["Ga", 0.3346, 0.6665, 0.6083], ["Ga", 0.3308, 0.1621, 0.6066], ["Ga", 0.4955, 0.4934, 0.6097], ["Ga", 0.6651, 0.827, 0.6099], ["Ga", 0.5029, 0.0023, 0.6096], ["Ga", 0.6656, 0.3278, 0.6108], ["Ga", 0.8314, 0.6609, 0.6082], ["Ga", 0.8312, 0.1599, 0.607], ["N", 0.1661, 0.6641, 0.5951], ["N", 0.337, 0.0004, 0.5934], ["N", 0.163, 0.1648, 0.5944], ["N", 0.3309, 0.4984, 0.5945], ["N", 0.5016, 0.8329, 0.5951], ["N", 0.5011, 0.3294, 0.5954], ["N", 0.6644, 0.6604, 0.5952], ["N", 0.8315, 0.9924, 0.5939], ["N", 0.6688, 0.1673, 0.5947], ["N", 0.8302, 0.4952, 0.5956], ["N", 0.0005, 0.8288, 0.5954], ["N", 0.996, 0.33, 0.5945], ["Ga", 0.1667, 0.6661, 0.5527], ["Ga", 0.3345, 0.0002, 0.5519], ["Ga", 0.166, 0.167, 0.5521], ["Ga", 0.3331, 0.5, 0.5525], ["Ga", 0.5005, 0.8336, 0.5528], ["Ga", 0.5011, 0.3334, 0.5528], ["Ga", 0.666, 0.666, 0.5528], ["Ga", 0.8326, 0.9986, 0.552], ["Ga", 0.6665, 0.1671, 0.5525], ["Ga", 0.8327, 0.4987, 0.5529], ["Ga", 0.0002, 0.8326, 0.5524], ["Ga", 0.9997, 0.3333, 0.5524], ["N", 0.0, 0.5, 0.5384], ["N", 0.1667, 0.8333, 0.5384], ["N", 0.0, 0.0, 0.5384], ["N", 0.1667, 0.3333, 0.5384], ["N", 0.3333, 0.6667, 0.5384], ["N", 0.3333, 0.1667, 0.5384], ["N", 0.5, 0.5, 0.5384], ["N", 0.6667, 0.8333, 0.5384], ["N", 0.5, 0.0, 0.5384], ["N", 0.6667, 0.3333, 0.5384], ["N", 0.8333, 0.6667, 0.5384], ["N", 0.8333, 0.1667, 0.5384], ["Ga", 0.0, 0.5, 0.496], ["Ga", 0.1667, 0.8333, 0.496], ["Ga", 0.0, 0.0, 0.496], ["Ga", 0.1667, 0.3333, 0.496], ["Ga", 0.3333, 0.6667, 0.496], ["Ga", 0.3333, 0.1667, 0.496], ["Ga", 0.5, 0.5, 0.496], ["Ga", 0.6667, 0.8333, 0.496], ["Ga", 0.5, 0.0, 0.496], ["Ga", 0.6667, 0.3333, 0.496], ["Ga", 0.8333, 0.6667, 0.496], ["Ga", 0.8333, 0.1667, 0.496], ["N", 0.1667, 0.6667, 0.4821], ["N", 0.3333, 1.0, 0.4821], ["N", 0.1667, 0.1667, 0.4821], ["N", 0.3333, 0.5, 0.4821], ["N", 0.5, 0.8333, 0.4821], ["N", 0.5, 0.3333, 0.4821], ["N", 0.6667, 0.6667, 0.4821], ["N", 0.8333, 1.0, 0.4821], ["N", 0.6667, 0.1667, 0.4821], ["N", 0.8333, 0.5, 0.4821], ["N", 0.0, 0.8333, 0.4821], ["N", 1.0, 0.3333, 0.4821], ["Ga", 0.1667, 0.6667, 0.4396], ["Ga", 0.3333, 1.0, 0.4396], ["Ga", 0.1667, 0.1667, 0.4396], ["Ga", 0.3333, 0.5, 0.4396], ["Ga", 0.5, 0.8333, 0.4396], ["Ga", 0.5, 0.3333, 0.4396], ["Ga", 0.6667, 0.6667, 0.4396], ["Ga", 0.8333, 1.0, 0.4396], ["Ga", 0.6667, 0.1667, 0.4396], ["Ga", 0.8333, 0.5, 0.4396], ["Ga", 0.0, 0.8333, 0.4396], ["Ga", 1.0, 0.3333, 0.4396], ["N", 0.0, 0.5, 0.4258], ["N", 0.1667, 0.8333, 0.4258], ["N", 0.0, 0.0, 0.4258], ["N", 0.1667, 0.3333, 0.4258], ["N", 0.3333, 0.6667, 0.4258], ["N", 0.3333, 0.1667, 0.4258], ["N", 0.5, 0.5, 0.4258], ["N", 0.6667, 0.8333, 0.4258], ["N", 0.5, 0.0, 0.4258], ["N", 0.6667, 0.3333, 0.4258], ["N", 0.8333, 0.6667, 0.4258], ["N", 0.8333, 0.1667, 0.4258], ["Ga", 0.0, 0.5, 0.3833], ["Ga", 0.1667, 0.8333, 0.3833], ["Ga", 0.0, 0.0, 0.3833], ["Ga", 0.1667, 0.3333, 0.3833], ["Ga", 0.3333, 0.6667, 0.3833], ["Ga", 0.3333, 0.1667, 0.3833], ["Ga", 0.5, 0.5, 0.3833], ["Ga", 0.6667, 0.8333, 0.3833], ["Ga", 0.5, 0.0, 0.3833], ["Ga", 0.6667, 0.3333, 0.3833], ["Ga", 0.8333, 0.6667, 0.3833], ["Ga", 0.8333, 0.1667, 0.3833], ["N", 0.1667, 0.6667, 0.3694], ["N", 0.3333, 1.0, 0.3694], ["N", 0.1667, 0.1667, 0.3694], ["N", 0.3333, 0.5, 0.3694], ["N", 0.5, 0.8333, 0.3694], ["N", 0.5, 0.3333, 0.3694], ["N", 0.6667, 0.6667, 0.3694], ["N", 0.8333, 1.0, 0.3694], ["N", 0.6667, 0.1667, 0.3694], ["N", 0.8333, 0.5, 0.3694], ["N", 0.0, 0.8333, 0.3694], ["N", 1.0, 0.3333, 0.3694], ["H", 0.3333, 1.0, 0.3473], ["H", 0.1667, 0.1667, 0.3473], ["H", 0.3333, 0.5, 0.3473], ["H", 0.5, 0.8333, 0.3473], ["H", 0.6667, 0.6667, 0.3473], ["H", 0.6667, 0.1667, 0.3473], ["H", 0.8333, 0.5, 0.3473], ["H", 0.0, 0.8333, 0.3473], ["H", 1.0, 0.3333, 0.3473], ["Ga", 0.0014, 0.5035, 0.9998], ["Ga", 0.1646, 0.8375, 0.9989], ["Ga", 0.9989, 0.0066, 0.0013], ["Ga", 0.168, 0.3375, 0.0015], ["Ga", 0.3389, 0.6692, 0.9994], ["Ga", 0.3304, 0.1655, 0.0008], ["Ga", 0.5044, 0.5043, 0.0009], ["Ga", 0.6686, 0.8462, 1.0], ["Ga", 0.4979, 0.0053, 0.0034], ["Ga", 0.6693, 0.3371, 0.0006], ["Ga", 0.8338, 0.6703, 0.9962], ["Ga", 0.8343, 0.1746, 0.9981], ["N", 0.1708, 0.6714, 0.0121], ["N", 0.3289, 0.9997, 0.0152], ["N", 0.1688, 0.1712, 0.0148], ["N", 0.3367, 0.5034, 0.0143], ["N", 0.4993, 0.8368, 0.0143], ["N", 0.4994, 0.3344, 0.0135], ["N", 0.6719, 0.6777, 0.013], ["N", 0.8333, 0.0079, 0.0138], ["N", 0.6695, 0.172, 0.0151], ["N", 0.8353, 0.5061, 0.0132], ["N", 0.9964, 0.8361, 0.0132], ["N", 0.9998, 0.3374, 0.0143], ["Ga", 0.1675, 0.6675, 0.0555], ["Ga", 0.3319, 0.9995, 0.0569], ["Ga", 0.1673, 0.1674, 0.0567], ["Ga", 0.3338, 0.5004, 0.0564], ["Ga", 0.4998, 0.8331, 0.0566], ["Ga", 0.4998, 0.3331, 0.0562], ["Ga", 0.6689, 0.6691, 0.0556], ["Ga", 0.8331, 0.0013, 0.0562], ["Ga", 0.6683, 0.1681, 0.0567], ["Ga", 0.8338, 0.5014, 0.0557], ["Ga", 0.9987, 0.8328, 0.0556], ["Ga", 0.9991, 0.3334, 0.0562], ["N", 0.0, 0.5, 0.0702], ["N", 0.1667, 0.8333, 0.0702], ["N", 0.0, 0.0, 0.0702], ["N", 0.1667, 0.3333, 0.0702], ["N", 0.3333, 0.6667, 0.0702], ["N", 0.3333, 0.1667, 0.0702], ["N", 0.5, 0.5, 0.0702], ["N", 0.6667, 0.8333, 0.0702], ["N", 0.5, 0.0, 0.0702], ["N", 0.6667, 0.3333, 0.0702], ["N", 0.8333, 0.6667, 0.0702], ["N", 0.8333, 0.1667, 0.0702], ["Ga", 0.0, 0.5, 0.1127], ["Ga", 0.1667, 0.8333, 0.1127], ["Ga", 0.0, 0.0, 0.1127], ["Ga", 0.1667, 0.3333, 0.1127], ["Ga", 0.3333, 0.6667, 0.1127], ["Ga", 0.3333, 0.1667, 0.1127], ["Ga", 0.5, 0.5, 0.1127], ["Ga", 0.6667, 0.8333, 0.1127], ["Ga", 0.5, 0.0, 0.1127], ["Ga", 0.6667, 0.3333, 0.1127], ["Ga", 0.8333, 0.6667, 0.1127], ["Ga", 0.8333, 0.1667, 0.1127], ["N", 0.1667, 0.6667, 0.1266], ["N", 0.3333, 1.0, 0.1266], ["N", 0.1667, 0.1667, 0.1266], ["N", 0.3333, 0.5, 0.1266], ["N", 0.5, 0.8333, 0.1266], ["N", 0.5, 0.3333, 0.1266], ["N", 0.6667, 0.6667, 0.1266], ["N", 0.8333, 1.0, 0.1266], ["N", 0.6667, 0.1667, 0.1266], ["N", 0.8333, 0.5, 0.1266], ["N", 0.0, 0.8333, 0.1266], ["N", 1.0, 0.3333, 0.1266], ["Ga", 0.1667, 0.6667, 0.169], ["Ga", 0.3333, 1.0, 0.169], ["Ga", 0.1667, 0.1667, 0.169], ["Ga", 0.3333, 0.5, 0.169], ["Ga", 0.5, 0.8333, 0.169], ["Ga", 0.5, 0.3333, 0.169], ["Ga", 0.6667, 0.6667, 0.169], ["Ga", 0.8333, 1.0, 0.169], ["Ga", 0.6667, 0.1667, 0.169], ["Ga", 0.8333, 0.5, 0.169], ["Ga", 0.0, 0.8333, 0.169], ["Ga", 1.0, 0.3333, 0.169], ["N", 0.0, 0.5, 0.1829], ["N", 0.1667, 0.8333, 0.1829], ["N", 0.0, 0.0, 0.1829], ["N", 0.1667, 0.3333, 0.1829], ["N", 0.3333, 0.6667, 0.1829], ["N", 0.3333, 0.1667, 0.1829], ["N", 0.5, 0.5, 0.1829], ["N", 0.6667, 0.8333, 0.1829], ["N", 0.5, 0.0, 0.1829], ["N", 0.6667, 0.3333, 0.1829], ["N", 0.8333, 0.6667, 0.1829], ["N", 0.8333, 0.1667, 0.1829], ["Ga", 0.0, 0.5, 0.2254], ["Ga", 0.1667, 0.8333, 0.2254], ["Ga", 0.0, 0.0, 0.2254], ["Ga", 0.1667, 0.3333, 0.2254], ["Ga", 0.3333, 0.6667, 0.2254], ["Ga", 0.3333, 0.1667, 0.2254], ["Ga", 0.5, 0.5, 0.2254], ["Ga", 0.6667, 0.8333, 0.2254], ["Ga", 0.5, 0.0, 0.2254], ["Ga", 0.6667, 0.3333, 0.2254], ["Ga", 0.8333, 0.6667, 0.2254], ["Ga", 0.8333, 0.1667, 0.2254], ["N", 0.1667, 0.6667, 0.2393], ["N", 0.3333, 1.0, 0.2393], ["N", 0.1667, 0.1667, 0.2393], ["N", 0.3333, 0.5, 0.2393], ["N", 0.5, 0.8333, 0.2393], ["N", 0.5, 0.3333, 0.2393], ["N", 0.6667, 0.6667, 0.2393], ["N", 0.8333, 1.0, 0.2393], ["N", 0.6667, 0.1667, 0.2393], ["N", 0.8333, 0.5, 0.2393], ["N", 0.0, 0.8333, 0.2393], ["N", 1.0, 0.3333, 0.2393], ["H", 0.3333, 1.0, 0.2614], ["H", 0.1667, 0.1667, 0.2614], ["H", 0.3333, 0.5, 0.2614], ["H", 0.5, 0.8333, 0.2614], ["H", 0.6667, 0.6667, 0.2614], ["H", 0.6667, 0.1667, 0.2614], ["H", 0.8333, 0.5, 0.2614], ["H", 0.0, 0.8333, 0.2614], ["H", 1.0, 0.3333, 0.2614], ["Al", 0.212, 0.8579, 0.7155], ["Zr", 0.9956, 0.1559, 0.6687], ["Al", 0.1827, 0.9743, 0.7863], ["N", 0.3811, 0.2785, 0.8637], ["N", 0.3587, 0.0079, 0.6952], ["O", 0.8249, 0.8481, 0.7009], ["O", 0.0732, 0.4533, 0.7157], ["O", 0.5499, 0.2304, 0.7725], ["O", 0.0609, 0.4869, 0.8567], ["O", 0.5107, 0.036, 0.9643], ["N", 0.8327, 0.1777, 0.956], ["N", 0.4609, 0.474, 0.6498], ["N", 0.6862, 0.5229, 0.7554], ["Al", 0.0235, 0.1983, 0.9418], ["Al", 0.6332, 0.2044, 0.7429], ["Al", 0.5252, 0.6355, 0.8075], ["Zr", 0.8564, 0.4941, 0.8686], ["O", 0.906, 0.7998, 0.7514], ["O", 0.6032, 0.0292, 0.7451], ["O", 0.1039, 0.2867, 0.8317], ["Zr", 0.5503, 0.2161, 0.8815], ["N", 0.5744, 0.2706, 0.7114], ["Zr", 0.9953, 0.9699, 0.7261], ["Zr", 0.1873, 0.5157, 0.9333], ["Al", 0.4999, 0.1793, 0.9454], ["O", 0.8322, 0.6485, 0.9559], ["O", 0.8922, 0.6259, 0.8289], ["O", 0.6819, 0.3326, 0.653], ["Al", 0.2965, 0.1174, 0.8422], ["O", 0.5382, 0.7609, 0.7477], ["N", 0.151, 0.3286, 0.6505], ["O", 0.1542, 0.3443, 0.9621], ["N", 0.5961, 0.6581, 0.9115], ["O", 0.1886, 0.9864, 0.747], ["Al", 0.8696, 0.3563, 0.9376], ["Al", 0.8337, 0.8116, 0.6639], ["Zr", 0.0835, 0.3044, 0.8796], ["O", 0.9874, 0.9746, 0.6498], ["O", 0.9741, 0.7005, 0.8796], ["O", 0.8409, 0.5071, 0.7038], ["O", 0.014, 0.6091, 0.7586], ["Al", 0.3592, 0.8606, 0.6685], ["N", 0.4856, 0.2985, 0.9179], ["O", 0.1364, 0.8504, 0.9599], ["N", 0.2312, 0.2039, 0.6969], ["O", 0.8245, 0.115, 0.6465], ["Al", 0.8379, 0.4995, 0.6644], ["O", 0.0454, 0.9, 0.9159], ["N", 0.6724, 0.8167, 0.6518], ["O", 0.3032, 0.1607, 0.6465], ["O", 0.6162, 0.5832, 0.7039], ["Al", 0.1918, 0.711, 0.7719], ["Zr", 0.6746, 0.9218, 0.7848], ["O", 0.2668, 0.8753, 0.7926], ["N", 0.1678, 0.6619, 0.9109], ["N", 0.2268, 0.14, 0.805], ["N", 0.9877, 0.1634, 0.7138], ["O", 0.4218, 0.4588, 0.7972], ["O", 0.1892, 0.7754, 0.8446], ["O", 0.2056, 0.7275, 0.691], ["O", 0.7266, 0.2778, 0.8568], ["N", 0.6964, 0.7299, 0.7894], ["Zr", 0.8447, 0.6675, 0.7881], ["O", 0.8311, 0.6556, 0.6507], ["O", 0.0845, 0.8946, 0.6966], ["N", 0.445, 0.0784, 0.845], ["O", 0.1289, 0.3344, 0.7732], ["O", 0.8059, 0.9741, 0.7472], ["Zr", 0.6957, 0.7225, 0.7398], ["Zr", 0.6569, 0.5019, 0.9276], ["Zr", 0.6487, 0.226, 0.8145], ["Zr", 0.1913, 0.3429, 0.727], ["O", 0.5908, 0.1154, 0.9157], ["O", 0.2196, 0.8759, 0.6464], ["Al", 0.5835, 0.1672, 0.6778], ["Zr", 0.3588, 0.1714, 0.7233], ["Zr", 0.0555, 0.4137, 0.8087], ["O", 0.599, 0.3908, 0.8142], ["O", 0.8532, 0.3381, 0.8036], ["N", 0.1493, 0.1744, 0.9126], ["N", 0.8321, 0.4739, 0.9135], ["O", 0.4914, 0.7739, 0.8091], ["N", 0.9997, 0.3316, 0.9146], ["O", 0.6396, 0.8688, 0.9582], ["O", 0.5366, 0.5895, 0.8443], ["O", 0.3397, 0.6808, 0.6496], ["O", 0.6541, 0.4565, 0.8735], ["Al", 0.5386, 0.6871, 0.9466], ["O", 0.3005, 0.8009, 0.7416], ["Al", 0.2176, 0.0057, 0.6693], ["Zr", 0.02, 0.0692, 0.8275], ["O", 0.8453, 0.0199, 0.808], ["Al", 0.4769, 0.8605, 0.73], ["Al", 0.2642, 0.3052, 0.7866], ["O", 0.3224, 0.1294, 0.9605], ["Al", 0.669, 0.4632, 0.7174], ["N", 0.5225, 0.0119, 0.6501], ["Al", 0.652, 0.0388, 0.9453], ["Al", 0.0387, 0.7936, 0.8439], ["Al", 0.3319, 0.3022, 0.9018], ["Al", 0.8067, 0.1192, 0.7268], ["O", 0.0071, 0.5037, 0.9591], ["O", 0.5907, 0.0295, 0.8053], ["N", 0.3491, 0.3129, 0.7511], ["N", 0.9903, 0.4978, 0.6507], ["Al", 0.3072, 0.3136, 0.663], ["O", 0.3663, 0.6505, 0.9589], ["O", 0.4966, 0.8365, 0.6925], ["Zr", 0.3928, 0.8779, 0.8277], ["N", 0.2874, 0.4566, 0.8974], ["Zr", 0.4614, 0.6289, 0.8804], ["Zr", 0.4986, 0.6321, 0.6751], ["Zr", 0.1565, 0.5399, 0.6755], ["Al", 0.1904, 0.664, 0.8718], ["Al", 0.5304, 0.3886, 0.7764], ["O", 0.0212, 0.0496, 0.962], ["O", 0.0193, 0.8638, 0.8046], ["Al", 0.9375, 0.4695, 0.7319], ["O", 0.9588, 0.0862, 0.8701], ["N", 0.1169, 0.9821, 0.8553], ["Al", 0.6521, 0.97, 0.6661], ["O", 0.3803, 0.7469, 0.8651], ["O", 0.5412, 0.5392, 0.9621], ["O", 0.2014, 0.6009, 0.7973], ["O", 0.6598, 0.3283, 0.9604], ["O", 0.8188, 0.2851, 0.7411], ["Al", 0.1464, 0.013, 0.9452], ["Zr", 0.0098, 0.6972, 0.9257], ["Al", 0.53, 0.4263, 0.8456], ["O", 0.708, 0.107, 0.6939], ["O", 0.3158, 0.5008, 0.6984], ["Al", 0.0577, 0.0187, 0.8892]]}, "definitions": "The barrier for holes is the channel's valence edge less the insulator's, and that for electrons is the insulator's conduction edge less the channel's. By our own rule, the glass's valence edge passes over one filled level for every 20 anions, which in oxides usually puts it 0.2 to 0.7 eV under the highest, and with nitrogen can put it further. Its conduction edge passes over up to as many empty levels that are spread over fewer than ten atoms.", "run_times": ["r²SCAN and HSE06 on the channel's crystal (4 atoms): 11 s on 16 vCPUs (Intel Xeon).", "melt, quench and vibrations of the glass with PET-MAD, 6 runs (119 atoms): 1,091 to 1,161 s each on 4 vCPUs (Intel Xeon).", "r²SCAN relaxation of the glass in the DFT code, 6 runs (119 atoms): 146 to 546 s each on 16 vCPUs (Intel Xeon).", "levels of the glass in the DFT code, once with HSE06 and twice with dielectric-dependent PBE0, 6 runs (119 atoms): 312 to 539 s each on 16 vCPUs (Intel Xeon).", "melt and quench of the insulator on the channel with PET-MAD, 10 runs (300 atoms): 769 to 1,227 s each on 16 vCPUs (AMD EPYC, Intel Xeon).", "r²SCAN relaxation of the stack in the DFT code, 10 runs (390 atoms): 394 to 904 s each on 16 vCPUs (Intel Xeon)."]}